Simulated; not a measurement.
{"formula": "C6H4ClNO3", "space_group": "P2_1/c", "property": "refractive index and optical absorption", "method": {"name": "r²SCAN+rVV10 by independent particles, moved to HSE06's gap, without excitons, local fields, phonons or spin–orbit coupling", "program": "dft", "known_error": "In our tests on three crystals of molecules or rare-gas atoms the refractive index was 6 to 9% too high, partly because their relaxed cells are denser than the measured ones."}, "notes": ["Local fields, which are strong in a molecule or a molecular ion, would lower the index most along its bonds, and can halve the birefringence, though they hardly changed a carbonate's.", "The onsets rest on HSE06's gap, which is too narrow in such crystals, and leave out excitons, which lower a real edge and so take back much of that error, or reverse it. In our two tests, that gap lay 0.3 and 0.4 eV above the measured edge of absorption.", "Coordinates of k are in the reciprocal axes of the conventional cell.", "The remaining notes are on the crystal's structure and ground state.", "In a crystal of molecules, the gap in r²SCAN+rVV10 was typically 35 to 45% narrower than by G₀W₀ in our tests."], "values": {"refractive_index_at_long_wavelengths": 1.83, "electronic_permittivity": 3.33, "refractive_index_at_589_nm": 1.89, "refractive_index_at_589_nm_by_polarisation": {"at 49° from a": 1.53, "along b": 1.94, "at 37° from c": 2.15}, "birefringence_at_long_wavelengths": 0.541, "birefringence_at_589_nm": 0.626, "abbe_number": 17, "onset_of_direct_absorption_at_1_per_μm_eV": 4.13, "onset_above_band_gap_eV": 0.29, "onset_of_direct_absorption_at_10_per_μm_eV": 4.22, "direct_absorption_at_589_nm_per_μm": 0, "efficiency_of_an_ideal_solar_cell_0.5_μm_thick_by_direct_absorption_percent": 0.0}, "structure": {"cell": {"a": 5.239, "b": 10.604, "c": 11.501, "beta": 101.56}, "sites": [["C", "4e", 0.0571, 0.189, 0.0525], ["C", "4e", 0.0621, 0.6435, 0.8221], ["C", "4e", 0.0759, 0.1838, 0.5963], ["C", "4e", 0.2262, 0.7274, 0.7769], ["C", "4e", 0.249, 0.6513, 0.3194], ["C", "4e", 0.3781, 0.6792, 0.6916], ["H", "4e", 0.0506, 0.5465, 0.7922], ["H", "4e", 0.1376, 0.5227, 0.4329], ["H", "4e", 0.3741, 0.2253, 0.9012], ["H", "4e", 0.3779, 0.5816, 0.2935], ["O", "4e", 0.1756, 0.1454, 0.9774], ["O", "4e", 0.3713, 0.5689, 0.6609], ["O", "4e", 0.4784, 0.2339, 0.3479], ["N", "4e", 0.1129, 0.614, 0.4009], ["Cl", "4e", 0.2765, 0.0825, 0.5402]], "relaxed_in": "r²SCAN+rVV10", "starting_structure": "a measured one from the Crystallography Open Database"}, "ground_state": {"method": "r²SCAN+rVV10", "program": "dft", "energy_above_hull_meV_per_atom": 218, "magnetic_order": "none"}, "notes_on_the_results": {"notes": ["Every transition is moved up by 0.80 eV, which makes the least direct gap 4.10 eV, as in HSE06. The band gap in HSE06 is 3.84 eV, and without phonons nothing is absorbed between the two.", "The transition across r²SCAN+rVV10's least direct gap, at a point near k = (0.5, 0.36, 0), is weak: its Kane energy 2|p|²/m is 0.03 eV, as a mean over polarisations. Several states lie at each end, and the Kane energy is summed over those at one end. The first transition at that point whose mean Kane energy is 1 eV or more lies 0.14 eV higher.", "Some polarisation reaches 1 per μm at 4.12 eV, and at 4.23 eV all of them do, a spread of 0.11 eV. The first polarisation lies along b and the last at 47° from c, 90° apart.", "Up to 11 eV, the mean ε₂, smoothed by 0.1 eV, has 5 peaks, of which the lowest in energy and the most prominent are 7.3 at 4.7 eV, 2.8 at 6.1 eV, 1.8 at 6.7 eV and 1.6 at 10.1 eV.", "The remaining notes are on the crystal's structure and ground state.", "Its volume ends 7% smaller than in the measured structure from which it began. The calculation leaves out thermal and zero-point expansion."]}, "run_times": {"this_property": ["HSE06 single point with band energies (60 atoms, 12 k-points, bands at 7 k-points): 30 s on 32 vCPUs (Intel Xeon).", "r²SCAN+rVV10 single point with independent-particle optics (60 atoms, 32 k-points, 265 bands, k·p interpolation between the k-points): 61 s on 16 vCPUs (Intel Xeon).", "r²SCAN+rVV10 single point with independent-particle optics (60 atoms, 32 k-points, 1 k-point for the optics, 85 empty bands): 64 s on 16 vCPUs (Intel Xeon).", "Together these used 49 vCPU-minutes."]}}